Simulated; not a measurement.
{"reaction": "MoH6 → MoH5 + H", "what": "Loss of H from molybdenum hexahydride as a radical, in the gas", "about": "Each species is calculated as one uncharged molecule in vacuum, in its lowest form found, whatever its form in a real solid, liquid or vapour. Molecules are chosen to fill series, and some have never been made.", "series": ["Loss of X from MoX6 as a radical, in the gas", "Loss of H from MoHZ5 as a radical, in the gas", "Loss of H from MoHₙ as a radical, in the gas"], "method": {"program": "The DFT code, in Gaussian basis sets, with all electrons and scalar relativity (X2C).", "structures": "Shapes, conformers and spins were searched with the learned potential OrbMol-v2. The lowest few of each spin were then relaxed in PBE0-D3(BJ), which also gave the harmonic vibrations. That used x2c-TZVPPall on C and H, and the energies' basis on other atoms.", "energies": "Single points on those structures, each with a search for lower electronic states, in x2c-TZVPPall (quadruple zeta from K on) with added diffuse functions, and with no counterpoise correction. Open shells are unrestricted, and so is a singlet where that lowers it. Each species has the spin that is lowest in ωB97M-V, which is the main method. ωB97M(2) is a double hybrid. Its second-order term can fail badly for a partly filled d shell, above all in the first row.", "CCSD(T)": "On restricted Hartree–Fock orbitals, in x2c-TZVPPall, plus MP2's change on going to x2c-QZVPPall with added diffuse functions. Hf to Hg instead have cc-pwCVTZ-PP and cc-pwCVQZ-PP, with core potentials. The valence is correlated, with any shells just under it, and the rest is frozen. It isn't extrapolated to a complete basis.", "thermal_terms": "An ideal gas at 1 bar, of rigid rotors with PBE0-D3(BJ)'s unscaled harmonic vibrations. The entropy of modes under about 100 cm⁻¹ is damped by Grimme's formula. Only one conformer counts, so entropies and free energies of floppy molecules are rough. All the methods share these terms, and the spin–orbit shift.", "charges_and_bond_orders": "Intrinsic charges and spin populations come from the DFT code's own form of intrinsic atomic orbitals, and bond orders are Wiberg–Mayer indices in similar orbitals.", "spin_orbit_coupling": "Its shift is that of self-consistent two-component PBE0, in a triple-zeta basis with spin–orbit core potentials on heavy atoms. A light degenerate radical has its first-order lowering instead, and a free F, Cl or Br atom has its hydride's shift plus that lowering (an atom's from the DFT code's built-in PBE atom)."}, "check_against_measurements": "This reaction counts as unchecked, as the check had too few cases like it. On 30 measured transition metals' bond enthalpies (nearly all to F, Cl or methyl, and none of them to Zr or Hf), ωB97M-V is off by a mean of 18 kJ/mol (4.8%), and passes the marks that were set beforehand.", "check_of_the_search": "Of 139 random reactions that were searched again, with 2.5 times the effort and other random starts, 0 of 263 species and 2 of 32 saddles came out over 4 kJ/mol lower. The largest fall in a barrier was 41 kJ/mol (13%). The reaction enthalpies moved by a mean of 0.1 kJ/mol (0.04%). That leaves out 1 whose repeat hadn't ended.", "products_less_reactants": {"enthalpy_at_298_K_kJ_per_mol": {"ωB97M-V": 253.9, "PBE0-D3(BJ)": 249.1, "r²SCAN-D4": 253.8, "ωB97M(2)": 263.5, "CCSD(T)": 263.9}, "agreement": "The 5 values agree on its sign. They span 15 kJ/mol, or 6% of ωB97M-V's.", "its_parts_kJ_per_mol": {"ωB97M-V electronic energy": 274.9, "spin–orbit shift": -0.1, "PBE0-D3(BJ) zero-point energy": -27.6, "heating to 298 K": 6.7}, "PBE0-D3(BJ)_entropy_at_298_K_J_per_mol_K": 130, "ωB97M-V_Gibbs_energy_at_1_bar_kJ_per_mol": {"298 K": 215, "500 K": 188, "700 K": 159}, "D3(BJ)_dispersion's_part_of_PBE0's_value_kJ_per_mol": 1.9}, "the_broken_bond_in_PBE0-D3(BJ)": {"ligand": "H", "distances_Å": {"Mo–H": 1.681}, "bond_order": 0.91, "relaxed_force_constant_N_per_m": 220, "ligand's_intrinsic_charge_e": -0.16, "ligand's_Bader_charge_e": -0.32, "electronic_energy_to_part_the_unrelaxed_fragments_kJ_per_mol": 277, "their_relaxation_afterwards_kJ_per_mol": {"the rest": -7, "the ligand": 0}}, "ceilings_on_the_rate": {"method": "A rough ceiling, as no path was searched: the equilibrium constant, times the rate at which the two products would rejoin if every collision of hard spheres 5 Å across did so, and at most kT/h. A barrier to rejoining, a change of spin or the need to line up makes the real rate lower, perhaps by powers of ten. It's the forward rate alone, in the high-pressure limit, so a small molecule at a reactor's pressure can be far slower, and a surface far faster. The rates aren't checked against measurements, and an error of 10 kJ/mol changes one 8-fold at 300 °C. The methods share their entropies, whose error can be tenfold too, and isn't in the spread.", "200 °C": {"log10_of_the_rate_per_s": {"ωB97M-V": -10.6, "PBE0-D3(BJ)": -10.0, "r²SCAN-D4": -10.5, "ωB97M(2)": -11.6, "CCSD(T)": -11.7}, "spread_across_methods_in_powers_of_ten": 1.6, "in_ωB97M-V": {"set_by": "the products' parting", "ΔH_kJ_per_mol": 257, "log10_of_the_prefactor_of_exp(−ΔH/RT)_per_s": 17.8}}, "300 °C": {"log10_of_the_rate_per_s": {"ωB97M-V": -5.6, "PBE0-D3(BJ)": -5.2, "r²SCAN-D4": -5.6, "ωB97M(2)": -6.5, "CCSD(T)": -6.6}, "spread_across_methods_in_powers_of_ten": 1.4, "in_ωB97M-V": {"set_by": "the products' parting", "ΔH_kJ_per_mol": 258, "log10_of_the_prefactor_of_exp(−ΔH/RT)_per_s": 17.9}}, "400 °C": {"log10_of_the_rate_per_s": {"ωB97M-V": -2.2, "PBE0-D3(BJ)": -1.8, "r²SCAN-D4": -2.2, "ωB97M(2)": -2.9, "CCSD(T)": -2.9}, "spread_across_methods_in_powers_of_ten": 1.2, "in_ωB97M-V": {"set_by": "the products' parting", "ΔH_kJ_per_mol": 259, "log10_of_the_prefactor_of_exp(−ΔH/RT)_per_s": 17.9}}}, "species": [{"species": "MoH6", "name": "molybdenum hexahydride", "formula": "H6Mo", "spin": "singlet", "starts_relaxed": {"by the learned potential": 16, "by DFT, until clearly higher": 4}, "in_PBE0-D3(BJ)": {"bonds_to_the_centre": [{"ligand": "H", "count": 3, "distances_Å": {"Mo–H": 1.627}, "bond_order": 0.82, "relaxed_force_constant_N_per_m": 255, "ligand's_intrinsic_charge_e": -0.01}, {"ligand": "H", "count": 3, "distances_Å": {"Mo–H": 1.68}, "bond_order": 0.91, "relaxed_force_constant_N_per_m": 221, "ligand's_intrinsic_charge_e": -0.16}], "angles_degrees": {"H–Mo–H": [60, 63, 64, 114, 118]}, "centre's_charge_e": {"intrinsic": 0.51, "Bader": 1.36}, "dipole_moment_D": 1.74, "highest_filled_level_eV": -8.24, "orbital_gap_eV": 5.92, "zero_point_energy_kJ_per_mol": 117.4, "entropy_at_298_K_J_per_mol_K": 243, "strongest_harmonic_infrared_bands_[cm⁻¹,km/mol]": [[913, 203], [1089, 119], [1939, 435], [1949, 95], [2084, 88]], "atoms_Å": "Mo 0.000 0.000 0.000; H -0.700 -0.468 1.392; H 0.143 0.926 1.330; H 1.390 -0.856 -0.397; H 0.012 1.663 -0.243; H 0.927 -0.505 1.238; H -1.474 -0.797 -0.129"}}, {"species": "MoH5", "name": "molybdenum pentahydride", "formula": "H5Mo", "spin": "doublet", "⟨S²⟩_in_ωB97M-V": 0.757, "starts_relaxed": {"by the learned potential": 16, "by DFT, until clearly higher": 6}, "in_PBE0-D3(BJ)": {"bonds_to_the_centre": [{"ligand": "H", "count": 2, "distances_Å": {"Mo–H": 1.643}, "bond_order": 0.85, "relaxed_force_constant_N_per_m": 240, "ligand's_intrinsic_charge_e": -0.06}, {"ligand": "H", "count": 2, "distances_Å": {"Mo–H": 1.674}, "bond_order": 0.93, "relaxed_force_constant_N_per_m": 219, "ligand's_intrinsic_charge_e": -0.16}, {"ligand": "H", "count": 1, "distances_Å": {"Mo–H": 1.702}, "bond_order": 0.95, "relaxed_force_constant_N_per_m": 209, "ligand's_intrinsic_charge_e": -0.22}], "angles_degrees": {"H–Mo–H": [57, 69, 113, 116, 117]}, "centre's_charge_e": {"intrinsic": 0.65, "Bader": 1.4}, "centre's_intrinsic_spin_population": 1.19, "dipole_moment_D": 1.23, "highest_filled_level_eV": -6.95, "orbital_gap_eV": 4.45, "zero_point_energy_kJ_per_mol": 89.8, "entropy_at_298_K_J_per_mol_K": 259, "strongest_harmonic_infrared_bands_[cm⁻¹,km/mol]": [[497, 116], [1890, 278], [1935, 171], [1946, 100], [2036, 159]], "atoms_Å": "Mo 0.000 0.000 0.000; H -1.042 0.131 -1.264; H -1.489 -0.671 0.370; H 0.384 1.422 0.796; H 1.278 -1.084 -0.295; H -0.014 1.280 -1.030"}}, {"species": "H", "name": "hydrogen atom", "formula": "H", "smiles": "[H]", "spin": "doublet", "⟨S²⟩_in_ωB97M-V": 0.75}], "run_times": ["search over shapes, conformers and spins, with the learned potential OrbMol-v2, 2 runs (6 to 7 atoms): 15 to 19 s each on 4 vCPUs (AMD EPYC).", "PBE0-D3(BJ) relaxations and vibrations, in the DFT code, 3 runs (1 to 7 atoms): 4 to 212 s each on 4 vCPUs (AMD EPYC, Intel Xeon).", "single points in four functionals, with PBE0's charges and bond orders, in the DFT code, 3 runs (1 to 7 atoms): 7 to 37 s each on 4 vCPUs (AMD EPYC, Intel Xeon).", "PBE0 single points without and with spin–orbit coupling, in the DFT code, 3 runs (1 to 7 atoms): 3 to 10 s each on 4 vCPUs (AMD EPYC).", "CCSD(T) in a triple-zeta basis, and MP2 in a quadruple-zeta one, in the DFT code (7 atoms): 12 s on 8 vCPUs (AMD EPYC).", "CCSD(T) in a triple-zeta basis, and MP2 in a quadruple-zeta one, in the DFT code, 2 runs (1 to 6 atoms): 2 to 39 s each on 4 vCPUs (AMD EPYC).", "PBE0-D3(BJ) single points of the two unrelaxed fragments, in the DFT code (6 atoms): 4 s on 4 vCPUs (AMD EPYC)."]}